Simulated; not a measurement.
{"formula": "In3AsSe3", "space_group": "Pmn2_1", "property": "infrared spectrum", "method": {"name": "r²SCAN+rVV10, from the harmonic vibrations at Γ and the Born charges, with the response to a field in r²SCAN", "program": "dft", "known_error": "In our tests of r²SCAN on 200 measured infrared and Raman lines of 41 crystals, half of the frequencies were within 1.6% and nine in ten within 7%, soft ones worst, but no intensity was compared with a measurement."}, "notes": ["By symmetry, the optical modes are 7A2, seen in Raman spectra alone; and 13A1 + 6B1 + 13B2, seen in both Raman and infrared spectra.", "Only a few kinds of bond are examined in naming a mode's motion, so it may also stretch others.", "The lines are at their harmonic, transverse frequencies. Stability away from Γ wasn't calculated. Intensities are areas, averaged over directions and for a mole of the formula as it's written. A relative one has the largest as 100, and is null where symmetry forbids the line. Brackets give the direction of the field that is absorbed. Only the main shares of the kinetic energy are given."], "caution": "Some of these results are doubtful; see the notes after them.", "values": {"infrared_active_lines": 32, "strongest_line_cm-1": 212, "its_intensity_km_per_mol": 195, "total_intensity_km_per_mol": 1291, "highest_polar_longitudinal_frequency_cm-1": 251, "lines": [{"frequency_cm-1": 16, "symmetry": "B1 (∥ a)", "relative_intensity": 0, "raman_active": true, "kinetic_energy": "In 60%, Se 31%"}, {"frequency_cm-1": 28, "symmetry": "A1 (∥ c)", "relative_intensity": 0, "raman_active": true, "kinetic_energy": "In 55%, Se 37%"}, {"frequency_cm-1": 28, "symmetry": "A2", "relative_intensity": null, "raman_active": true, "kinetic_energy": "Se 89%"}, {"frequency_cm-1": 32, "symmetry": "B1 (∥ a)", "relative_intensity": 9, "raman_active": true, "kinetic_energy": "Se 89%"}, {"frequency_cm-1": 36, "symmetry": "A2", "relative_intensity": null, "raman_active": true, "kinetic_energy": "In 55%, Se 38%"}, {"frequency_cm-1": 46, "symmetry": "B2 (∥ b)", "relative_intensity": 0, "raman_active": true, "kinetic_energy": "In 56%, Se 38%"}, {"frequency_cm-1": 50, "symmetry": "A2", "relative_intensity": null, "raman_active": true, "kinetic_energy": "In 70%, As 24%"}, {"frequency_cm-1": 52, "symmetry": "B1 (∥ a)", "relative_intensity": 0, "raman_active": true, "kinetic_energy": "In 69%, As 16%, Se 15%"}, {"frequency_cm-1": 54, "symmetry": "A2", "relative_intensity": null, "raman_active": true, "kinetic_energy": "In 73%, Se 26%"}, {"frequency_cm-1": 56, "symmetry": "A1 (∥ c)", "relative_intensity": 0, "raman_active": true, "kinetic_energy": "In 66%, Se 22%"}, {"frequency_cm-1": 58, "symmetry": "B2 (∥ b)", "relative_intensity": 0, "raman_active": true, "kinetic_energy": "In 50%, Se 43%"}, {"frequency_cm-1": 67, "symmetry": "A1 (∥ c)", "relative_intensity": 0, "raman_active": true, "kinetic_energy": "In 63%, Se 25%"}, {"frequency_cm-1": 79, "symmetry": "B2 (∥ b)", "relative_intensity": 0, "raman_active": true, "kinetic_energy": "Se 54%, In 45%"}, {"frequency_cm-1": 83, "symmetry": "A1 (∥ c)", "relative_intensity": 5, "raman_active": true, "kinetic_energy": "In 49%, Se 48%"}, {"frequency_cm-1": 88, "symmetry": "B2 (∥ b)", "relative_intensity": 4, "raman_active": true, "kinetic_energy": "In 61%, Se 31%"}, {"frequency_cm-1": 91, "symmetry": "A1 (∥ c)", "relative_intensity": 4, "raman_active": true, "kinetic_energy": "In 56%, Se 38%"}, {"frequency_cm-1": 130, "symmetry": "A1 (∥ c)", "relative_intensity": 1, "raman_active": true, "kinetic_energy": "Se 92%"}, {"frequency_cm-1": 133, "symmetry": "B2 (∥ b)", "relative_intensity": 0, "raman_active": true, "kinetic_energy": "Se 50%, In 38%"}, {"frequency_cm-1": 165, "symmetry": "A1 (∥ c)", "relative_intensity": 6, "raman_active": true, "kinetic_energy": "Se 57%, In 31%", "motion": "stretches In–Se"}, {"frequency_cm-1": 167, "symmetry": "B1 (∥ a)", "relative_intensity": 81, "raman_active": true, "kinetic_energy": "Se 62%, In 38%", "motion": "stretches In–Se"}, {"frequency_cm-1": 170, "symmetry": "B2 (∥ b)", "relative_intensity": 9, "raman_active": true, "kinetic_energy": "In 69%, Se 26%"}, {"frequency_cm-1": 172, "symmetry": "B1 (∥ a)", "relative_intensity": 88, "raman_active": true, "kinetic_energy": "Se 67%, In 33%", "motion": "stretches In–Se"}, {"frequency_cm-1": 172, "symmetry": "A2", "relative_intensity": null, "raman_active": true, "kinetic_energy": "Se 67%, In 33%", "motion": "stretches In–Se"}, {"frequency_cm-1": 174, "symmetry": "A2", "relative_intensity": null, "raman_active": true, "kinetic_energy": "Se 73%, In 27%", "motion": "stretches In–Se"}, {"frequency_cm-1": 176, "symmetry": "B2 (∥ b)", "relative_intensity": 0, "raman_active": true, "kinetic_energy": "Se 77%, In 23%", "motion": "stretches In–Se"}, {"frequency_cm-1": 192, "symmetry": "B2 (∥ b)", "relative_intensity": 25, "raman_active": true, "kinetic_energy": "Se 63%, As 21%, In 15%", "motion": "stretches In–Se"}, {"frequency_cm-1": 198, "symmetry": "A1 (∥ c)", "relative_intensity": 34, "raman_active": true, "kinetic_energy": "Se 65%, In 35%", "motion": "stretches In–Se"}, {"frequency_cm-1": 201, "symmetry": "B2 (∥ b)", "relative_intensity": 55, "raman_active": true, "kinetic_energy": "Se 47%, In 36%, As 17%", "motion": "stretches In–Se"}, {"frequency_cm-1": 205, "symmetry": "A1 (∥ c)", "relative_intensity": 25, "raman_active": true, "kinetic_energy": "Se 62%, In 33%", "motion": "stretches In–Se"}, {"frequency_cm-1": 212, "symmetry": "A1 (∥ c)", "relative_intensity": 100, "raman_active": true, "kinetic_energy": "As 61%, In 33%", "motion": "stretches In–As"}, {"frequency_cm-1": 217, "symmetry": "B2 (∥ b)", "relative_intensity": 34, "raman_active": true, "kinetic_energy": "As 41%, In 31%, Se 28%", "motion": "stretches In–Se and In–As"}, {"frequency_cm-1": 223, "symmetry": "B1 (∥ a)", "relative_intensity": 56, "raman_active": true, "kinetic_energy": "As 63%, In 37%", "motion": "stretches In–As"}, {"frequency_cm-1": 225, "symmetry": "A2", "relative_intensity": null, "raman_active": true, "kinetic_energy": "As 67%, In 33%", "motion": "stretches In–As"}, {"frequency_cm-1": 228, "symmetry": "B2 (∥ b)", "relative_intensity": 86, "raman_active": true, "kinetic_energy": "In 37%, As 34%, Se 29%", "motion": "stretches In–As and In–Se"}, {"frequency_cm-1": 230, "symmetry": "A1 (∥ c)", "relative_intensity": 5, "raman_active": true, "kinetic_energy": "In 45%, Se 41%", "motion": "stretches In–Se"}, {"frequency_cm-1": 234, "symmetry": "B2 (∥ b)", "relative_intensity": 16, "raman_active": true, "kinetic_energy": "Se 53%, In 45%", "motion": "stretches In–Se"}, {"frequency_cm-1": 236, "symmetry": "A1 (∥ c)", "relative_intensity": 12, "raman_active": true, "kinetic_energy": "As 55%, In 32%", "motion": "stretches In–As"}, {"frequency_cm-1": 244, "symmetry": "B2 (∥ b)", "relative_intensity": 1, "raman_active": true, "kinetic_energy": "In 41%, As 34%, Se 25%", "motion": "stretches In–As and In–Se"}, {"frequency_cm-1": 247, "symmetry": "A1 (∥ c)", "relative_intensity": 0, "raman_active": true, "kinetic_energy": "Se 60%, In 40%", "motion": "stretches In–Se"}]}, "structure": {"cell": {"a": 4.159, "b": 16.59, "c": 5.913}, "sites": [["In", "2a", 0, 0.0657, 0], ["In", "2a", 0, 0.3004, 0.0016], ["In", "2a", 0, 0.566, 0.0095], ["As", "2a", 0, 0.433, 0.2455], ["Se", "2a", 0, 0.1826, 0.2727], ["Se", "2a", 0, 0.7041, 0.2231], ["Se", "2a", 0, 0.9282, 0.2207]], "relaxed_in": "r²SCAN+rVV10", "starting_structure": "a calculated one from the Alexandria database"}, "ground_state": {"method": "r²SCAN+rVV10", "program": "dft", "energy_above_hull_meV_per_atom": 18, "magnetic_order": "none"}, "notes_on_the_results": {"notes": ["The second strongest line, at 172 cm⁻¹, is 88% as strong as the strongest, so a small error could make them change places.", "The Born charges, as means over directions and each element's atoms, are 2.72 for In, −2.08 for As and −2.02 for Se. A line's dipole needn't follow from the mean Born charges, since their principal values run from 2.00 to 3.25 for In and from −2.97 to −0.87 for Se.", "The lowest vibration at Γ, at 16 cm⁻¹, is too near zero to tell whether the crystal would distort.", "The remaining notes are on the crystal's structure and ground state.", "At its size, the gap in r²SCAN+rVV10 is typically 20 to 40% too narrow, by our tests, and can be under half the real one."]}, "run_times": {"this_property": ["r²SCAN+rVV10 finite-difference Γ-point phonons with their ground state (14 atoms, 100 k-points): 4.5 min on 16 vCPUs (AMD EPYC).", "r²SCAN DFPT permittivity and Born charges with their ground state (14 atoms, 100 k-points, further k-points of its own for the field's response): 3.4 min on 16 vCPUs (AMD EPYC).", "Together these used 2.1 vCPU-hours."]}}